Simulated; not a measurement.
{"formula": "TiWO4", "space_group": "Cmmm", "property": "magnetic ground state among collinear orders", "method": {"name": "r²SCAN+U (U = 1.4 eV on Ti and 3 eV on W)", "program": "dft", "known_error": "On oxides and halides with a U in our tests, it told rightly whether a magnet has a net moment or is an antiferromagnet in 158 of 184, missed measured ordered moments by 0.3 μB on average, and gave an order to 10 of 11 that really have none. Its competing phases and elements may have used one too. Put on one zero, their energies agreed within 0.13 meV per atom in nine of ten, but about one magnetic run in fifty ended in another state."}, "notes": ["The moments are spins alone, and a site's is that within a sphere whose radius is about 0.4 of its atom's shortest bond. That holds only a third to three quarters of a 4d or 5d ion's spin.", "The values with spin–orbit coupling rest on a further run, with no atom moved and the spins started along c. All the others leave it out.", "The gap in r²SCAN+U may be too narrow, but a U on Mo or W can also open a gap in a crystal that is really a metal.", "The magnetic orders were compared without spin–orbit coupling, which is strong on W, and can change which is lowest."], "caution": "Some of these results are doubtful; see the notes after them.", "values": {"magnetic_order": "antiferromagnetic", "kind_of_order_is_decided_in_this_method": true, "net_moment_μB_per_formula_unit": 0.0, "site_moments_μB": {"W": [0.87, -0.87]}, "with_spin_orbit": {"sizes_of_spin_moments_μB": {"W": 0.85}}, "without_it_on_the_same_k_points": {"sizes_of_spin_moments_μB": {"W": 0.87}}, "list_of_orders": [{"order": "the ground state's order (spins opposed in all of the W–W pairs at 3.11 Å, half at 4.62 Å, none at 6.52 Å and all at 6.55 Å)", "energy_meV_per_magnetic_atom": -38}, {"order": "spins opposed in all of the W–W pairs at 3.11 Å, half at 4.62 Å, all at 6.52 Å and all at 6.55 Å", "energy_meV_per_magnetic_atom": -36}, {"order": "spins opposed in all of the W–W pairs at 3.11 Å, none at 4.62 Å, none at 6.52 Å and none at 6.55 Å", "energy_meV_per_magnetic_atom": -32}, {"order": "spins opposed in all of the W–W pairs at 3.11 Å, all at 4.62 Å, none at 6.52 Å and none at 6.55 Å", "energy_meV_per_magnetic_atom": -32}, {"order": "parallel spins", "energy_meV_per_magnetic_atom": 0}]}, "structure": {"cell": {"a": 6.565, "b": 6.678, "c": 3.023}, "sites": [["Ti", "2a", 0, 0, 0], ["W", "2c", 0.5, 0, 0.5], ["O", "4h", 0.195, 0, 0.5], ["O", "4i", 0, 0.2913, 0]], "relaxed_in": "r²SCAN+U (U = 1.4 eV on Ti and 3 eV on W)", "starting_structure": "a calculated one from the Alexandria database"}, "ground_state": {"method": "r²SCAN+U", "program": "dft", "energy_above_hull_meV_per_atom": 19}, "notes_on_the_results": {"notes": ["By their coarse meshes of k-points, the list's energies can be several meV off.", "Another structure of this formula, one from the Materials Project in space group P2/m, lies 6 meV per atom below the crystal.", "Spins are opposed in all of the W–W pairs at 3.02 Å. The spins form (011) layers 1.4 Å apart, two up and two down.", "This is the lowest state found from 14 collinear starts. The list's distances and energies, per W, are from rougher runs with fewer k-points, on the structure relaxed from parallel spins. With the two compared states relaxed and with the full k-points, this state lies 93 meV per W below parallel spins. In rougher runs, whose k-points may differ, another magnetic order has nearly the lowest one's energy, and a gap in r²SCAN+U that is about 0.4 eV narrower. The list leaves out further states, from −30 up. In the list, the state at 0 is a metal.", "This order ends lower than in the list, after a relaxation that strains the crystal by up to 2.9% and shifts atoms by up to 0.04 Å.", "The electrons with a U may settle in several states, and this is the lowest that a search found in this cell.", "A U works against bonds between atoms of Mo or W, and favours moments in their place: in our tests with r²SCAN, it removed the pairs of MoO₂'s measured structure, and took the real La₂Mo₂O₇ from 9 to 67 meV per atom above the hull. Here such atoms have moments and lie near enough to bond, so those moments, the structure and any gap may be false, and the crystal may seem more stable than it is."]}}